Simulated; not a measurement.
{"formula": "Zr5Ga2Si", "space_group": "I4/mcm", "property": "Bader charges", "method": {"name": "r²SCAN, with Bader's analysis of the density", "program": "our DFT code", "known_error": "In our tests on over 100 crystals, our DFT code's and VASP's mean charges of an element differed by 0.01 e in the median, and by about 0.3 e at most, in perchlorates, where our DFT code's match a calculation with all the electrons."}, "notes": ["Sites are numbered by element in the order of the structure's list, and are given only where an element's atoms differ by 0.05 e or more.", "A Bader charge is not an oxidation state: in a salt it's usually smaller, and in an alloy it also counts how the atoms share the space.", "Our own script averages the atoms' charges, and gives any maximum of the density on a bond between two like atoms of a non-metal or metalloid to those atoms.", "Electrons between the atoms, as in an electride, count as an atom's unless the density has a maximum there.", "The remaining notes are on the crystal's structure and ground state.", "r²SCAN can give a metal moments that are too large, or that the real one lacks, and can choose the wrong order."], "structure": {"cell": {"a": 7.138, "c": 12.557}, "sites": [["Zr", "4c", 0, 0, 0], ["Zr", "16l", 0.1689, 0.6689, 0.1515], ["Ga", "8h", 0.3717, 0.8717, 0], ["Si", "4a", 0, 0, 0.25]], "relaxed_in": "r²SCAN", "starting_structure": "a calculated one from the Alexandria database"}, "values": {"mean_charges_e": {"Zr": 1.05, "Ga": -1.6, "Si": -2.05}, "charges_of_unlike_sites_e": {"Zr1": 1.11, "Zr2": 1.03}, "mean_basin_volumes_Å3": {"Zr": 17.7, "Ga": 22.4, "Si": 26.9}}, "ground_state": {"method": "r²SCAN", "program": "our DFT code", "energy_above_hull_meV_per_atom": 77, "magnetic_order": "ferromagnetic"}, "run_times": {"this_property": ["Our DFT code, r²SCAN single point with Bader charges (16 atoms, 288 k-points, spin-polarised): 27 s on 16 vCPUs (AMD EPYC)."]}}